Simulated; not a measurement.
{"formula": "CaMg3(CO3)4", "space_group": "R32", "property": "point defect", "of": {"defect": "Cl on O's site", "site": ["O", "9e", 0.8649, 0, 0.5]}, "method": {"name": "r²SCAN supercell at one k-point, searched from several starting structures in PBEsol, corrected for its size, and set against HSE06's band edges", "program": "VASP 6.6.1, with our DFT code for the band edges and the permittivity, and pydefect 0.10.1 for the correction", "known_error": "Twenty donors' levels were 0.15 eV from measured ones on average, but the seven deeper than 0.1 eV were 0.4 off and the worst 1.4; formation energies were 0.5 eV off for Schottky and Frenkel pairs, nearly all in halides, and a like calculation of neutral oxygen vacancies was 0.8 eV off."}, "notes": ["Cl₂ and O₂ are taken as no richer than at 1000 K and 1 bar, and all else is at 0 K.", "The remaining notes are on the crystal's structure and ground state.", "The gap in r²SCAN is typically 20 to 30% too narrow, by our tests."], "caution": "Some of these results are doubtful; see the notes after them.", "values": {"host_band_gap_eV": 7.04, "stable_charges": [1, 0, -1], "transition_levels": [{"charges": "+1/0", "above_valence_band_eV": 4.29, "below_conduction_band_eV": 2.74}, {"charges": "0/-1", "above_valence_band_eV": 4.57, "below_conduction_band_eV": 2.46}], "formation_energy_with_fermi_level_at_valence_band_top_eV": {"+1": 0.01, "0": 4.3, "-1": 8.88}, "formation_energy_with_fermi_level_in_mid_gap_eV": 3.53, "growth_for_these_energies": {"favours_the_defect": "most", "chemical_potentials_from_elements_at_0_K_eV": {"Cl": -1.2, "O": -2.14}, "in_equilibrium_with": ["the phases into which the crystal would decompose, in its place", "elemental C", "Cl₂ gas at 1000 K and 1 bar", "solid MgCO₃ from the Materials Project", "solid CaMg(CO₃)₂ from the Materials Project", "solid CaCl₂ from the Materials Project"]}, "unpaired_electrons": {"+1": 0, "0": 1, "-1": 0}, "capture_of_a_carrier": {"charge_before": 0, "captures": "hole", "zero_phonon_line_eV": 4.29, "relaxation_energy_eV": 2.4, "mean_phonon_energy_meV": 84, "huang_rhys_factor": 28.4, "classical_barrier_to_nonradiative_capture_eV": 0.38, "emission_peak_if_radiative_eV": 1.9, "emission_width_at_300_K_eV": 1.1}}, "structure": {"cell": {"a": 9.507, "c": 7.773}, "sites": [["Ca", "3a", 0, 0, 0], ["Mg", "9d", 0.5438, 0, 0], ["C", "3b", 0, 0, 0.5], ["C", "9e", 0.4553, 0, 0.5], ["O", "9e", 0.5909, 0, 0.5], ["O", "9e", 0.8649, 0, 0.5], ["O", "18f", 0.0106, 0.2088, 0.1826]], "relaxed_in": "r²SCAN", "starting_structure": "a measured one from the Crystallography Open Database"}, "ground_state": {"method": "r²SCAN", "program": "our DFT code", "energy_above_hull_meV_per_atom": 5, "magnetic_order": "none"}, "notes_on_the_results": {"notes": ["Charges from +1 to −1 were calculated, in a supercell of 80 atoms whose images lie 9.5 Å apart. There, at one mean-value k-point, away from Γ, VASP relaxed 13 defect structures with PBEsol, and then, with r²SCAN, the best at each charge that the defect held. A relaxation stops, often at its first step in the second functional, once it is predicted to gain under 4 meV more in the first or 8 meV in the second, and that gain is counted. One that runs out of steps may have up to 50 meV left. The size correction (after Kumagai and Oba) uses a static permittivity of 7.8 to 8.5 by axis. Of three sites it is on the one that is lowest at a charge of +1, by 0.04 and 0.44 eV in PBEsol. Its other charges were started only there, and on another site its levels may differ.", "Aligned by the mean electrostatic potential, HSE06's valence-band top lies 0.93 eV below r²SCAN's, and its conduction-band bottom 0.46 eV above r²SCAN's, whose gap is 5.64 eV with the supercell's settings. Unless it is said below, a deep level stays put while those edges move, so its depth changes by that edge's shift.", "At a charge of +1, it has 1 C at 1.74 Å and 2 Mg at 2.44 Å, where O had 1 C at 1.28 Å and 2 Mg at 2.10 Å. At a charge of 0, with one unpaired electron and 56% of the atoms' spin on one C, it has 1 C at 1.96 Å and 2 Mg at 2.34 Å, where O had 1 C at 1.28 Å and 2 Mg at 2.10 Å. At a charge of −1, it has 2 Mg at 2.28 to 2.31 Å, 1 C at 2.45 Å and 2 O at 2.75 Å, where O had 1 C at 1.28 Å, 2 Mg at 2.10 Å and 2 O at 2.23 to 2.60 Å, and lies 0.5 Å off the site, and one C atom has moved 1.0 Å away from the defect's site.", "These energies put the crystal 5 meV per atom above its competing phases of other formulas, which is within the functional's error, so it is taken as level with them, which narrows the chemical potentials' range or fixes them.", "At a charge of 0 the defect can capture a hole from the valence-band top, which frees 4.29 eV. The atoms then move, by 3.4 amu^½ Å in mass-weighted distance, and give 2.40 eV to phonons, so the emission peaks at 1.90 eV. Of that relaxation, 0.45 eV is the correction for the cell's size, mostly for the ions' polarisation beyond it. The motion and its forces are only those within the cell. By the forces that set off that motion, the phonons' mean energy is 84 meV, and so the Huang–Rhys factor is 28. That makes the band 1.06 eV wide at half its height in the cold, and 1.10 eV at 300 K. The two states' parabolas cross 0.38 eV up, which is the classical barrier to capture without light. Any error in HSE06's gap passes into these energies. Stiff modes rule the phonons' mean energy, so the Huang–Rhys factor is a lower bound. The hole is taken from its band's edge, though by this method it first traps itself in this crystal, by 1.09 eV, which would lower the zero-phonon line by as much. In our tests in GaN, this method's emission peaks were 0.15 to 0.9 eV too low.", "Only the nearest neighbours are listed, so longer bonds may be left out. HSE06 often makes so wide a gap too narrow, by a few tenths of an eV or, in the widest, by over 2 eV, so levels may lie further from one edge or both than is given, and one just inside the true gap may be missed. The edges' error also passes into the formation energies of charged states, and of those with a shallow or localised carrier."]}, "run_times": {"this_property": ["Our DFT code, r²SCAN single point (20 atoms, 54 k-points): 12 s on 4 vCPUs (AMD EPYC).", "Our DFT code, HSE06 single point with band energies (20 atoms, 3×3×3 k-mesh, bands at 4 k-points): 36 s on 16 vCPUs (AMD EPYC).", "Our DFT code, r²SCAN single point with band energies (20 atoms, 100 k-points, bands at 4 k-points): 14 s on 4 vCPUs (AMD EPYC).", "Our DFT code, r²SCAN DFPT Γ-point phonons, permittivity and Born charges with their ground state (20 atoms, 54 k-points, further k-points of its own for the field's response): 31 s on 16 vCPUs (AMD EPYC).", "pydefect, finite-size charge corrections, 14 runs: 2 to 3 s each on 4 vCPUs, summing to 32 s.", "Its runs, timed or not, include those on the perfect crystal, and any on an element, but not those behind its hull of competing phases."]}}